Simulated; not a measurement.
{"formula": "ZrTa2Nb", "space_group": "P4/mmm", "property": "optical response and colour of a metal", "method": {"name": "r²SCAN", "program": "dft", "known_error": "In our tests on 21 metals, its reflectance near 633 nm missed the measured one by 4 percentage points in the median, but by 19 to 28 in copper, TiN and AuAl₂, and in an earlier test by 38 in VN."}, "notes": ["The spectrum is that of independent particles, without local fields or spin–orbit coupling. The free electrons' damping isn't calculated, but taken as 0.1 eV. The transitions between bands are smeared by 0.1 eV, and their lifetimes, which would smooth peaks and dips, are left out.", "A reflectance is a flat surface's at normal incidence, and the colour is that of its mirror reflection in daylight. They and ε are means over polarisations. The film is free-standing and has that mean ε, and the sunlight is AM1.5G. The sphere is far smaller than the wavelength, and a value for a range is a mean over photon energy.", "The lowest plasmon is taken as the first energy at which ε₁ rises through zero with an ε₂ under 2, or under 5 if that zero is sharp. The strongest peak of energy loss can lie far higher. Over 8 eV ε₁ often grazes zero, so the plasmon can be many eV wide, and another zero could have counted. Its energy hasn't been tested against measurement."], "structure": {"cell": {"a": 3.338, "c": 6.935}, "sites": [["Zr", "1a", 0, 0, 0], ["Ta", "2h", 0.5, 0.5, 0.277], ["Nb", "1b", 0, 0, 0.5]], "relaxed_in": "r²SCAN", "starting_structure": "a calculated one from the Alexandria database"}, "values": {"unscreened_plasma_energy_of_free_electrons_eV": 6.54, "least_unscreened_plasma_energy_over_polarisations_eV": 5.59, "polarisation_of_plasmon_and_onset": "across c", "lowest_plasmon_eV": 13.03, "interband_onset_eV": null, "reflectance_percent": {"450 nm": 49, "550 nm": 48, "633 nm": 63, "650 nm": 65}, "permittivity_at_633_nm": {"ε1": -8.5, "ε2": 15}, "interband_ε2": {"0.5 eV": 82, "0.75 eV": 42, "1 eV": 26, "1.25 eV": 31, "1.5 eV": 23, "2 eV": 14, "3 eV": 15, "5 eV": 21}, "plasmonic_quality_−ε1/ε2_at_633_nm": 0.57, "colour_CIELAB": {"L*": 77, "a*": 8, "b*": 3, "C*": 9}, "sunlight_absorbed_by_an_opaque_piece_percent": 34, "daylight_through_a_10_nm_film_percent": 31, "width_of_hyperbolic_range_eV": 0.0, "absorption_of_a_small_sphere_in_water_um2_per_um3": {"400 to 700 nm": 16, "700 to 1350 nm": 3.9}, "mean_interband_ε2_from_800_to_2500_nm": 37}, "ground_state": {"method": "r²SCAN", "program": "dft", "energy_above_hull_meV_per_atom": 98, "magnetic_order": "none"}, "notes_on_the_results": {"notes": ["The free electrons' plasma energy is 6.54 eV (7.0 across c and 5.6 along c). The plasmon is given for light polarised across c, where the crystal conducts best. That polarisation's ε₁ first rises through zero at 2.34 eV, but with an ε₂ of 13 that is too damped to count as a plasmon. The lowest zero that is sharp, or has little loss, is the plasmon at 13.03 eV.", "Up to 8 eV, the mean ε₂ of the transitions between bands has local peaks of 16 at 2.8 eV and 21 at 5.0 eV. For light polarised across c, the ε₂ of the transitions between bands is already over 1 at 0.3 eV, the lowest energy that is looked at, so no onset is given. A clear window, in which it stays under 1 just above the plasmon, is looked for only where the plasmon lies under 5 eV.", "The absorption of a small sphere of it in water has no strong, clear peak between 0.5 and 5 eV. The sphere's plasmon needs ε₁ near −3.5 and a small ε₂.", "From 2.88 eV to 3.52 eV, ε₁ is negative for one polarisation and positive for another, and that is the widest of several such stretches. But to count as hyperbolic it has to be larger in size than ε₂ in both, and no such range is 0.05 eV wide. Within that stretch it comes nearest at 3.06 eV, where ε is 0.72 + 15i across c and −0.75 + 16i along c."]}, "run_times": {"this_property": ["r²SCAN single point with independent-particle optics (4 atoms, 810 k-points, 405-point k-mesh for the optics, 72 bands, k·p interpolation between the k-points): 21 s on 4 vCPUs (AMD EPYC)."]}}